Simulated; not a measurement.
{"formula": "La2Si2O7", "space_group": "P-1", "property": "electronic permittivity and Born charges", "method": {"name": "HSE06 perturbation theory, with the ions held, on the structure from r²SCAN", "program": "dft", "known_error": "In our tests of HSE06 on 19 crystals without moments, the electronic permittivity was typically 2% from the measured one, and at worst 35% too low."}, "notes": ["The indices and the reflectance, at normal incidence, hold well below the gap and above the vibrations, and the polarisability is by Clausius and Mossotti's relation. A single permittivity is a mean over directions, and the single index and the reflectance follow from the mean electronic permittivity. The principal indices are listed lowest first, and the birefringence is their spread.", "Tensors have x along a and y in the plane of a and b, and a Born tensor is that of the atom at its site's listed position, with a row for each direction of the field. An element's sites are numbered in the structure's order.", "The structure's stability wasn't tested in HSE06.", "The remaining notes are on the crystal's structure and ground state.", "A crystal with this formula and space group has been made, but this one began from another, predicted structure, and needn't have the same arrangement of atoms.", "The gap in r²SCAN is typically 20 to 30% too narrow, by our tests."], "caution": "The crystal's structure or ground state is in some doubt; see the notes after the results.", "values": {"electronic_permittivity": 3.24, "refractive_index": 1.8, "principal_refractive_indices": [1.787, 1.796, 1.819], "birefringence": 0.032, "reflectance_below_the_gap": 0.082, "electronic_polarisability_Å3_per_formula_unit": 15.2, "electronic_permittivity_tensor": [[3.27, -0.02, 0.05], [-0.02, 3.23, -0.01], [0.05, -0.01, 3.22]], "born_charges_e": [{"site": "La1", "mean": 3.99, "tensor": [[4.08, -0.09, 0.34], [-0.15, 4.16, 0.02], [0.26, 0.05, 3.73]]}, {"site": "La2", "mean": 4.05, "tensor": [[4.28, -0.16, 0.03], [-0.16, 3.95, 0], [0.08, -0.04, 3.92]]}, {"site": "La3", "mean": 4.08, "tensor": [[3.85, 0.15, 0.29], [0.15, 4.53, 0.02], [0.4, 0.1, 3.87]]}, {"site": "La4", "mean": 4.15, "tensor": [[4.1, -0.29, 0.23], [-0.2, 3.81, 0.07], [0.07, -0.04, 4.55]]}, {"site": "Si1", "mean": 3.23, "tensor": [[3.52, -0.15, -0.08], [-0.07, 2.88, -0.24], [-0.16, -0.12, 3.27]]}, {"site": "Si2", "mean": 3.26, "tensor": [[3.17, 0.06, -0.03], [-0.2, 3.53, -0.32], [0.16, -0.2, 3.07]]}, {"site": "Si3", "mean": 3.32, "tensor": [[3.43, 0.07, 0.06], [0.16, 3.22, 0.15], [-0.02, 0.06, 3.31]]}, {"site": "Si4", "mean": 3.34, "tensor": [[3.58, 0.04, -0.16], [0.06, 3.04, 0.1], [-0.07, 0.01, 3.4]]}, {"site": "O1", "mean": -2.17, "tensor": [[-1.94, 0.43, -0.38], [0.45, -2.29, 0.32], [-0.4, 0.22, -2.27]]}, {"site": "O2", "mean": -2.17, "tensor": [[-2.07, -0.31, -0.11], [-0.34, -2.52, 0.06], [-0.05, 0.09, -1.92]]}, {"site": "O3", "mean": -2.13, "tensor": [[-2.67, -0.27, 0.16], [-0.21, -1.98, 0.14], [0.12, 0.13, -1.75]]}, {"site": "O4", "mean": -2.06, "tensor": [[-1.33, 0.13, -0.1], [0.19, -2.82, 0.45], [-0.16, 0.46, -2.03]]}, {"site": "O5", "mean": -2.05, "tensor": [[-2.57, -0.22, 0.15], [-0.2, -2.27, 0.1], [0.21, 0.16, -1.31]]}, {"site": "O6", "mean": -2.09, "tensor": [[-1.89, -0.41, -0.14], [-0.44, -1.97, -0.27], [-0.13, -0.3, -2.43]]}, {"site": "O7", "mean": -2.11, "tensor": [[-2.41, -0.03, 0.16], [0.02, -2.13, -0.21], [0.17, -0.3, -1.8]]}, {"site": "O8", "mean": -1.96, "tensor": [[-1.73, 0.09, -0.65], [0.03, -1.75, 0.02], [-0.62, 0.1, -2.4]]}, {"site": "O9", "mean": -2.08, "tensor": [[-2.7, 0, 0.43], [-0.03, -1.31, 0.26], [0.37, 0.21, -2.22]]}, {"site": "O10", "mean": -2.18, "tensor": [[-2.38, 0.23, 0.32], [0.2, -1.32, -0.4], [0.32, -0.48, -2.85]]}, {"site": "O11", "mean": -2.13, "tensor": [[-2.28, -0.14, -0.24], [-0.09, -2.81, -0.34], [-0.29, -0.29, -1.31]]}, {"site": "O12", "mean": -2.1, "tensor": [[-2.01, 0.36, 0.18], [0.38, -2.44, 0.04], [0.11, 0.08, -1.84]]}, {"site": "O13", "mean": -2.04, "tensor": [[-1.38, 0.1, -0.47], [0.04, -2.09, -0.05], [-0.42, -0.06, -2.65]]}, {"site": "O14", "mean": -2.15, "tensor": [[-2.68, 0.41, 0.04], [0.4, -1.42, 0.08], [0.04, 0.15, -2.34]]}]}, "measured": ["Measured on La2Si2O7 (phase not stated): refractive index 1.752 (at 589 nm, least principal value).", "Measured on La2Si2O7 (phase not stated): refractive index 1.762 (at 589 nm, greatest principal value)."], "structure": {"cell": {"a": 6.857, "b": 6.949, "c": 12.534, "alpha": 86, "beta": 90.03, "gamma": 89.63}, "sites": [["La", "2i", 0.0531, 0.17, 0.1201], ["La", "2i", 0.12, 0.4157, 0.3621], ["La", "2i", 0.3499, 0.6763, 0.1004], ["La", "2i", 0.3573, 0.2457, 0.629], ["Si", "2i", 0.1457, 0.3457, 0.8832], ["Si", "2i", 0.155, 0.8738, 0.3921], ["Si", "2i", 0.3731, 0.7587, 0.5962], ["Si", "2i", 0.4888, 0.8227, 0.8215], ["O", "2i", 0.0019, 0.5027, 0.8196], ["O", "2i", 0.0076, 0.8287, 0.078], ["O", "2i", 0.0229, 0.2663, 0.5645], ["O", "2i", 0.0843, 0.07, 0.3274], ["O", "2i", 0.2293, 0.5818, 0.6187], ["O", "2i", 0.2447, 0.4045, 0.9941], ["O", "2i", 0.2933, 0.7328, 0.3235], ["O", "2i", 0.2916, 0.9172, 0.5001], ["O", "2i", 0.3092, 0.7836, 0.9027], ["O", "2i", 0.3229, 0.276, 0.81], ["O", "2i", 0.368, 0.0146, 0.136], ["O", "2i", 0.3742, 0.3606, 0.2052], ["O", "2i", 0.3962, 0.8954, 0.6986], ["O", "2i", 0.4216, 0.3234, 0.4436]], "relaxed_in": "r²SCAN", "starting_structure": "a calculated one from the Open Quantum Materials Database"}, "ground_state": {"method": "r²SCAN", "program": "dft", "energy_above_hull_meV_per_atom": 17, "magnetic_order": "none"}, "notes_on_the_results": {"notes": ["The remaining notes are on the crystal's structure and ground state.", "The crystal lies 17 meV per atom above another structure of this formula, in space group P4_1."]}, "run_times": {"this_property": ["HSE06 single point (44 atoms, 9 k-points): 35 s on 16 vCPUs (AMD EPYC).", "HSE06 DFPT permittivity and Born charges with their ground state (44 atoms, 9 k-points, further k-points of its own for the field's response): 2.2 min on 32 vCPUs (AMD EPYC).", "Together these used 80 vCPU-minutes."]}}